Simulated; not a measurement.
{"formula": "Ru3Ir5", "space_group": "I-4m2", "property": "relaxed structure and formation energy", "method": {"name": "r²SCAN", "program": "dft", "known_error": "On alloys and other crystals with few anions or none in our tests, it missed measured formation enthalpies by 0.05 eV per atom and volumes by 1.5% on average. Its competing phases and elements may have used any of our builds. Put on one zero, their energies agreed within 0.13 meV per atom in nine of ten, but about one magnetic run in fifty ended in another state."}, "notes": ["A learned potential took the relaxation's first steps, and DFT finished it. No distortion of lower symmetry was looked for, except any that an order of spins or orbitals brings, so the crystal may be unstable against one.", "The values with spin–orbit coupling rest on a further run, with no atom moved. All the others leave it out.", "The hull is built from a list of measured and predicted phases of these elements, in the same method. Most of those were relaxed by a learned potential and then loosely by DFT, which in a few left the potential's cell as it was.", "In our tests the cohesive energies of 22 transition metals missed by 0.4 eV per atom on average, and a compound carries its elements' errors in proportion.", "The states at the Fermi level are averaged over about 0.1 eV.", "A label such as Ru1 counts that element's sites, in the structure's order.", "The formation energy is relative to hcp Ru and fcc Ir.", "Our list of phases has no other structure of this formula, so none was compared."], "structure": {"cell": {"a": 3.82, "c": 15.278}, "sites": [["Ru", "2a", 0, 0, 0], ["Ru", "4f", 0, 0.5, 0.1231], ["Ir", "2b", 0, 0, 0.5], ["Ir", "4e", 0, 0, 0.2509], ["Ir", "4f", 0, 0.5, 0.6252]], "relaxed_in": "r²SCAN", "before_relaxation": {"source": "a calculated one from the Alexandria database", "space_group": "I-4m2", "cell": {"a": 3.851, "c": 15.399}, "sites": [["Ru", "2a", 0, 0, 0], ["Ru", "4f", 0, 0.5, 0.1234], ["Ir", "2b", 0, 0, 0.5], ["Ir", "4e", 0, 0, 0.2508], ["Ir", "4f", 0, 0.5, 0.6251]]}}, "values": {"formation_energy_eV_per_atom": -0.036, "energy_above_hull_meV_per_atom": 11, "cohesive_energy_eV_per_atom": 6.85, "band_gap_eV": 0.0, "states_at_fermi_level_per_eV_per_atom": 0.88, "unenhanced_sommerfeld_coefficient_mJ_per_K2_per_mol_of_atoms": 2.07, "density_g_per_cm3": 18.83, "volume_Å3_per_atom": 13.93, "magnetic_order": "none", "formation_energy_with_spin_orbit_eV_per_atom": -0.042, "band_gap_with_spin_orbit_eV": 0.0, "states_at_fermi_level_with_spin_orbit_per_eV_per_atom": 0.9, "dimensions_of_bonding": 3, "is_polar": false, "nearest_neighbours_Å": {"Ru–Ir": 2.68, "Ru–Ru": 2.68, "Ir–Ir": 2.69}, "neighbours": {"Ru1": "4 Ru at 2.68 Å and 8 Ir at 2.70 Å [cuboctahedron]", "Ru2": "2 Ru at 2.68 Å and 10 Ir at 2.68 to 2.73 Å [cuboctahedron]", "Ir1": "8 Ru (4 at 2.68 and 4 at 2.70 Å) and 4 Ir at 2.70 Å [cuboctahedron]", "Ir2": "8 Ir (2 at 2.69, 4 at 2.70 and 2 at 2.71 Å) and 4 Ru (2 at 2.71 and 2 at 2.73 Å) [cuboctahedron]", "Ir3": "6 Ir (2 at 2.69, 2 at 2.70 and 2 at 2.71 Å) and 6 Ru at 2.70 Å [cuboctahedron]"}, "lowest_mixture_of_other_formulas": [{"formula": "RuIr", "space_group": "Pmma", "share_of_atoms": 0.625, "formation_energy_eV_per_atom": -0.052, "structure_is_from": "our own calculations"}, {"formula": "RuIr5", "space_group": "Cmmm", "share_of_atoms": 0.375, "formation_energy_eV_per_atom": -0.038, "structure_is_from": "Alexandria"}], "energy_above_that_mixture_meV_per_atom": 11}, "notes_on_the_results": {"notes": ["The relaxed crystal is itself among the listed phases, one from Alexandria.", "No lower state came from starting with parallel or opposed spins."]}, "run_times": {"relaxation_and_ground_state": ["The learned potential PET-MAD, first guess at the structure, which DFT may not use (8 atoms): 11 s on 4 vCPUs (AMD EPYC).", "r²SCAN single point, 21 runs: from 5 s (8 atoms, 400 k-points, light settings) to 1.7 min (16 atoms, 200 k-points, spin-polarised, light settings) on 4 vCPUs, summing to 10 min.", "r²SCAN relaxation, 2 runs (8 atoms): 19 s (400 k-points, 5 steps) and 20 s (800 k-points, 4 steps) on 4 vCPUs.", "r²SCAN single point with band energies (8 atoms, 400 k-points, bands at 172 k-points): 53 s on 4 vCPUs (Intel Xeon Platinum 8259CL).", "r²SCAN single point with density of states (8 atoms, 243 k-points, 1,944-point k-mesh for the density of states): 19 s on 4 vCPUs (AMD EPYC).", "r²SCAN+SOC single point with density of states (8 atoms, 243 k-points, 1,944-point k-mesh for the density of states): 62 s on 4 vCPUs (AMD EPYC).", "Together these used 54 vCPU-minutes."]}}